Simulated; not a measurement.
{"series": "A metal's adatom takes a ligand from the terrace and desorbs (the element that it takes: O; the atoms of that element that it already has: 3; its other ligands, which are O atoms: 0; the atoms of that element on the cell's terrace: 9)", "what_changes": "the metal and its face", "about": "These values are gathered from the members' own records, and the series may have further members that aren't given here. A pair of members is compared in the methods that have both. The methods disagree on it if two put it in opposite orders, each by more than any stated margin, and it's otherwise too close to tell if one is within that margin. Signs are counted likewise. A percentage is null where the mean size is within the margin. Agreement between methods doesn't show that they're right.", "quantities": [{"quantity": "the reaction energy of the ligand's uptake, to the lowest adsorbed product found, in eV", "methods_and_checks": ["Plane-wave PAW DFT on slabs in the DFT code, with no zero-point terms. A learned potential proposed the structures, r²SCAN+rVV10 converged them, and any other method is a single point on those. This sort of step hasn't been checked against measurements. In a related check of 14 measured bonds of H, O, Cl and I atoms to metals, r²SCAN+rVV10 overbound by a mean 12% (28% in the four with a halogen), where RPBE erred by 5%. RPBE has no dispersion term, so can put a state that dispersion binds, as it does a large adsorbed molecule, far too high. The methods' agreement is therefore also counted without it."], "members": [{"member": "Ru on Ru(0001)", "note": "Its own record lists a doubt.", "r²SCAN+rVV10": 0.53}, {"member": "Ru on Ru(10-10)", "note": "Its own record lists a doubt.", "r²SCAN+rVV10": -0.45, "rev-vdW-DF2": -0.38, "RPBE": -0.13}]}, {"quantity": "the desorption energy of the lowest adsorbed product found, in eV", "methods_and_checks": ["Plane-wave PAW DFT on slabs in the DFT code, with no zero-point terms. A learned potential proposed the structures, r²SCAN+rVV10 converged them, and any other method is a single point on those. This sort of step hasn't been checked against measurements. In a related check of 14 measured bonds of H, O, Cl and I atoms to metals, r²SCAN+rVV10 overbound by a mean 12% (28% in the four with a halogen), where RPBE erred by 5%. RPBE has no dispersion term, so can put a state that dispersion binds, as it does a large adsorbed molecule, far too high. The methods' agreement is therefore also counted without it."], "members": [{"member": "Ru on Ru(0001)", "note": "Its own record lists a doubt.", "r²SCAN+rVV10": 3.49, "rev-vdW-DF2": 2.84, "RPBE": 1.14}, {"member": "Ru on Ru(10-10)", "note": "Its own record lists a doubt.", "r²SCAN+rVV10": 4.05, "rev-vdW-DF2": 3.27, "RPBE": 1.09}], "agreement": {"margin": 0.03, "all methods but RPBE": {"on_each_member's_sign": {"agree": 2, "disagree": 0}, "on_each_pair's_order": {"agree": 1, "disagree": 0}}, "all methods": {"on_each_member's_sign": {"agree": 2, "disagree": 0}, "on_each_pair's_order": {"agree": 0, "disagree": 1}}, "rev-vdW-DF2 against r²SCAN+rVV10": {"on_each_member's_sign": {"agree": 2, "disagree": 0}, "on_each_pair's_order": {"agree": 1, "disagree": 0}, "mean_difference": -0.715, "mean_absolute_difference_as_percent_of_the_mean_size": 19.0, "mean_absolute_difference_in_changes_between_members_as_percent_of_their_mean_size": 23.2}, "RPBE against r²SCAN+rVV10": {"on_each_member's_sign": {"agree": 2, "disagree": 0}, "on_each_pair's_order": {"agree": 0, "disagree": 1}, "mean_difference": -2.66, "mean_absolute_difference_as_percent_of_the_mean_size": 70.4, "mean_absolute_difference_in_changes_between_members_as_percent_of_their_mean_size": 108.9}}}, {"quantity": "the reaction energy, to the product in the gas, in eV", "methods_and_checks": ["Plane-wave PAW DFT on slabs in the DFT code, with no zero-point terms. A learned potential proposed the structures, r²SCAN+rVV10 converged them, and any other method is a single point on those. This sort of step hasn't been checked against measurements. In a related check of 14 measured bonds of H, O, Cl and I atoms to metals, r²SCAN+rVV10 overbound by a mean 12% (28% in the four with a halogen), where RPBE erred by 5%. RPBE has no dispersion term, so can put a state that dispersion binds, as it does a large adsorbed molecule, far too high. The methods' agreement is therefore also counted without it."], "members": [{"member": "Ru on Ru(0001)", "note": "Its own record lists a doubt.", "r²SCAN+rVV10": 4.02, "rev-vdW-DF2": 3.39}, {"member": "Ru on Ru(10-10)", "note": "Its own record lists a doubt.", "r²SCAN+rVV10": 3.6, "rev-vdW-DF2": 2.89, "RPBE": 0.96}]}]}